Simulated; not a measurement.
{"property": "hyperfine couplings of a paramagnetic defect, as ESR and ENDOR would see them", "host": "hexagonal La₂O₃", "formula": "La2O3", "defect": "Ge on a site of La next to N on a site of O", "symbol": "Ge_La–N_O", "charge": 1, "spin_S": "1/2", "lies_on": "site 2 of O's 2 kinds (4 La at a mean 2.39 Å in the crystal)", "method": "Every coupling is calculated by DFT, and not measured, in the plane-wave PAW program VASP 6.6.1 (a patched build), with the tensors as in Szász, Hornos, Marsman and Gali (Phys. Rev. B 88, 075202). Each is under its method's name: the screened hybrid HSE06; DD-PBE0, an unscreened hybrid with a share of 1/ε∞ = 0.225 of exact exchange (with ε∞ from r²SCAN in our DFT code); the meta-GGA r²SCAN; or the GGA PBEsol. With less exact exchange a trapped carrier tends to spread further. The cell has 120 sites, on r²SCAN's lattice from our DFT code, with the Γ point alone, a cutoff of 400 eV and the PAW files Ge_d_GW, La_GW, N and O. The starting structure and the spin came from an earlier search over sites, shapes and spins, in r²SCAN and HSE06 in our DFT code. HSE06 relaxed it at that spin, aiming at forces under 0.05 eV/Å. Each method was then made self-consistent at that one structure and spin, from HSE06's orbitals. The contact term includes VASP's perturbative term for the core's polarisation at N and O, which VASP finds with a GGA's potential in every method. It leaves out the frozen core's polarisation at Ge and La. No quadrupole coupling is given for La, as the field gradient there depends too much on the PAW file or on spin–orbit coupling. The calculation is scalar-relativistic, with no spin–orbit coupling, and so has no g shift and no orbital term. It has no vibrations either. Nuclear spins, moments and abundances are from EasySpin's table, after Stone (IAEA INDC(NDS)-0658 and 0650).", "lab_check": "For nuclei other than transition-metal guests' own, the method passed its check against 73 measured couplings of 45 centres: HSE06's median error in a coupling's size was 7%, with 65 within 30%. DD-PBE0's was 7%, r²SCAN's 10% and PBEsol's 19%. HSE06's median error in 16 measured quadrupole couplings' sizes was 8%, and 58 of 71 centres had the point group of their source's model. Signs weren't checked, and many of the measured values were read from abstracts or from others' tables. Another 8 measured centres have no finished calculation.", "known_error": "In tests in HSE06 on a few centres, the largest coupling of the atom with the most spin changed by up to 7% in a cell twice as large (5 centres, in SiC, AlN, Si₃N₄ and HfO₂), by up to 3% with a higher cutoff and finer grids (9 centres), and by under 1% when relaxed further (10). In the first two of those tests, weaker couplings changed by up to 11% and 6%. All of those were at the Γ point. For five more centres in smaller cells of InGaZnO₄, In₂O₃ and ZnO, three of them at a mean-value point, the higher cutoff and finer grids changed none by over 4%. In narrower gaps the spin reaches further, and the errors are larger: for Se⁺ in Si, in PBEsol, 512 sites on a mesh changed the nearest Si's coupling by about 20%, and a weaker one by over a factor of two. Each PAW file was tested on a few small radicals or free ions, against all-electron X2C in PySCF in the same functional, with the coupling's operator by our own code. Each isotope below has VASP's error in a for the worst test with s-like spin, and for the worst with pure p or d spin, whose a comes from polarisation alone, where there was such a test. Those errors are percentages of the all-electron HSE06 value, and a positive one lies on the side away from zero. With p or d spin, much of r²SCAN's and PBEsol's difference from HSE06 in a is this error in the core's treatment, so b and the atoms' spins compare the functionals more fairly. The field gradients weren't tested in that way. Quadrupole couplings of B, Zn, Ga, Ge and In may be somewhat off. Searching 61 defects again, with three times the random moves, found a lower state at 7 of their 183 stable charges (4%).", "definitions": "Couplings are for H = S·A·I, with the state's whole spin S, and include the sign of the isotope's magnetic moment. The isotropic part a is the contact term. The axial part b is half of the dipolar principal value of largest size, so an axial tensor has a + 2b along its axis and a − b across it. At g = 2, 28.0 MHz splits a line by 1 mT. Vzz is the electric field gradient's principal value of largest size, and η is |Vxx − Vyy|/|Vzz|. In the methods other than HSE06, b and Vzz are from the principal values whose axes lie nearest to HSE06's. An atom's spin is the net spin, in electrons, of all the space that is nearer to it than to any other atom, so a vacancy's is shared among its neighbours. The parts by angular momentum are those within its PAW sphere, which misses much of a diffuse orbital and can take in some of a neighbour's. Places are in Å from the defect's middle. They and the axes are in the Cartesian frame of the primitive cell below. A small v is a vacancy.", "notes": ["In the search this charge was never the lowest, at any Fermi level in the gap, so it would be seen only out of equilibrium, as after light or irradiation.", "A list of an atom's neighbours stops at twelve, so more can lie within its range of lengths."], "structure_in_HSE06": {"in_words": "One Ge lies 0.68 Å from a 7-fold site of La, with 3 O at 1.78 to 1.82 Å and 1 N at 1.83 Å. One N lies 0.82 Å from a 4-fold site of O, with 1 Ge at 1.83 Å, 4 La at 2.61 to 3.26 Å and 7 O at 2.75 to 3.35 Å. Those two atoms are 1.83 Å apart.", "atoms_as_element_x_y_z_spin": ["Ge -0.74 0.46 0.29 0.00", "N 0.74 -0.46 -0.29 0.83", "O -2.29 -0.39 0.13 0.01", "O -0.73 2.23 0.11 0.00", "O -0.62 0.43 2.10 0.01", "La 1.25 -3.02 -0.41 0.00", "La 3.27 0.54 -0.48 0.01", "O -0.66 -2.17 -1.93 0.11", "La 1.27 -0.66 -3.27 0.00", "O 1.65 1.90 -1.99 0.00", "O 3.25 -1.78 -1.84 0.00", "La 1.33 -0.72 2.91 0.00", "O 3.11 0.39 1.92 0.01", "O 1.30 -2.88 2.01 0.00", "La -2.68 -0.67 2.84 0.00", "La -0.68 2.75 2.86 0.00", "O -2.99 1.76 -2.01 0.00"]}, "spin_on_all_atoms_by_element": {"HSE06": {"Ge": 0.0, "La": 0.01, "N": 0.83, "O": 0.15}, "DD-PBE0": {"Ge": 0.0, "La": 0.01, "N": 0.82, "O": 0.16}, "r²SCAN": {"Ge": 0.0, "La": 0.01, "N": 0.8, "O": 0.19}, "PBEsol": {"Ge": 0.0, "La": 0.02, "N": 0.71, "O": 0.27}}, "isotopes": {"¹⁴N": {"I": "1", "γ/2π_MHz/T": 3.078, "Q_barn": 0.02044, "natural_abundance_percent": 99.632, "tests_on_radicals": {"with s-like spin": {"all_electron_a_in_HSE06_MHz": 127, "VASP's_error_percent": {"HSE06": 2, "r²SCAN": 13, "PBEsol": 5}}, "with pure p spin": {"all_electron_a_in_HSE06_MHz": 26.2, "VASP's_error_percent": {"HSE06": 6, "r²SCAN": 67, "PBEsol": 22}}, "VASP's_error_in_b_in_HSE06_percent": 3}}, "⁷³Ge": {"I": "9/2", "γ/2π_MHz/T": -1.49, "Q_barn": -0.19, "natural_abundance_percent": 7.73, "tests_on_radicals": {"with s-like spin": {"all_electron_a_in_HSE06_MHz": -209, "VASP's_error_percent": {"HSE06": -3, "r²SCAN": -4, "PBEsol": 0}}, "with pure p spin": {"all_electron_a_in_HSE06_MHz": -60.2, "VASP's_error_percent": {"HSE06": -12, "r²SCAN": -18, "PBEsol": 1}}, "VASP's_error_in_b_in_HSE06_percent": -1}}, "¹³⁹La": {"I": "7/2", "γ/2π_MHz/T": 6.061, "Q_barn": 0.2, "natural_abundance_percent": 99.91, "tests_on_radicals": {"with pure d spin": "none", "with s-like spin": {"all_electron_a_in_HSE06_MHz": 2920, "VASP's_error_percent": {"HSE06": -8, "r²SCAN": -11, "PBEsol": -17}}, "VASP's_error_in_b_in_HSE06_percent": -2}}, "¹⁷O": {"I": "5/2", "γ/2π_MHz/T": -5.774, "Q_barn": -0.0256, "natural_abundance_percent": 0.038, "tests_on_radicals": {"with s-like spin": {"all_electron_a_in_HSE06_MHz": -275, "VASP's_error_percent": {"HSE06": 3, "r²SCAN": 15, "PBEsol": 6}}, "with pure p spin": {"all_electron_a_in_HSE06_MHz": -58.8, "VASP's_error_percent": {"HSE06": 5, "r²SCAN": 69, "PBEsol": 19}}, "VASP's_error_in_b_in_HSE06_percent": 2}}}, "about_the_shells": "No symmetry was imposed on the runs. The approximate point group has those of the crystal's operations that keep the nearby atoms within 0.07 Å (0.2 Å in a flexible network, if its bonds match), and the main spins and their couplings within 15%, in HSE06 or on a mesh if one was run. Spins and tensors are averaged over it, since the supercell and its k-point often have less symmetry than the defect. Where they split like nuclei by more than that, the group found is too low. A shell is the nuclei of one element that lie about as far from the defect's middle and whose principal values match within about 5% of the largest, by symmetry or by chance. Its values are their mean, and its place, neighbours and axis are those of one of them. Only the defect's own atoms, those with the most spin and the most strongly coupled are given, and none that lies nearly as close to the defect's image in the next cell. The values are for one frozen structure, whose spin can be gathered on fewer atoms than ESR finds. A real centre that hops or tunnels between like distortions shows their average, and one on another of the host's sites may differ.", "approximate_point_group": "C1", "shells": [{"nucleus": "¹⁴N", "count": 1, "role": "the defect's own and the one with the most spin in HSE06", "place_Å": "0.74 -0.46 -0.29", "neighbours": "1 Ge at 1.83 Å and 4 La at 2.61 to 3.26 Å", "spin_on_each_atom": {"HSE06": 0.831, "DD-PBE0": 0.824, "r²SCAN": 0.797, "PBEsol": 0.706}, "spin_in_its_sphere_in_HSE06": {"s": 0.019, "p": 0.518}, "isotropic_a_MHz": {"HSE06": 23.7, "DD-PBE0": 22.9, "r²SCAN": 46.8, "PBEsol": 18.3}, "core's_part_of_a_in_HSE06_MHz": -37.6, "axial_b_MHz": {"HSE06": 36.4, "DD-PBE0": 36.2, "r²SCAN": 35.7, "PBEsol": 30.5}, "principal_values_in_HSE06_MHz": [96.5, -13.4, -12.1], "axis_of_b_in_HSE06": "0.56 0.68 0.48", "quadrupole_coupling_eQVzz/h_MHz": {"HSE06": 4.73, "DD-PBE0": 4.69, "r²SCAN": 4.41, "PBEsol": 3.71}, "η_in_HSE06": 0.97}, {"nucleus": "⁷³Ge", "count": 1, "role": "the defect's own", "place_Å": "-0.74 0.46 0.29", "from_the_nearest_atom_with_the_most_spin_Å": 1.83, "neighbours": "3 O at 1.78 to 1.82 Å and 1 N at 1.83 Å", "spin_on_each_atom": {"HSE06": 0.002, "DD-PBE0": 0.002, "r²SCAN": -0.001, "PBEsol": 0.002}, "spin_in_its_sphere_in_HSE06": {"s": -0.007, "p": -0.009, "d": 0.009}, "isotropic_a_MHz": {"HSE06": 23.3, "DD-PBE0": 22.8, "r²SCAN": 21.7, "PBEsol": 20.6}, "axial_b_MHz": {"HSE06": -0.61, "DD-PBE0": -0.6, "r²SCAN": -0.61, "PBEsol": -0.59}, "principal_values_in_HSE06_MHz": [24.3, 23.6, 22.1], "axis_of_b_in_HSE06": "0.76 0.51 0.40", "quadrupole_coupling_eQVzz/h_MHz": {"HSE06": -41.9, "DD-PBE0": -41.6, "r²SCAN": -39.0, "PBEsol": -37.7}, "η_in_HSE06": 0.68}, {"nucleus": "¹³⁹La", "count": 1, "place_Å": "3.27 0.54 -0.48", "from_the_nearest_atom_with_the_most_spin_Å": 2.73, "neighbours": "6 O at 2.36 to 2.69 Å and 1 N at 2.73 Å", "spin_on_each_atom": {"HSE06": 0.015, "DD-PBE0": 0.015, "r²SCAN": 0.014, "PBEsol": 0.015}, "spin_in_its_sphere_in_HSE06": {"s": 0.001, "p": 0.006, "d": 0.003, "f": 0.002}, "isotropic_a_MHz": {"HSE06": 40.2, "DD-PBE0": 39.2, "r²SCAN": 43.7, "PBEsol": 24.1}, "axial_b_MHz": {"HSE06": 15.4, "DD-PBE0": 15.5, "r²SCAN": 16.6, "PBEsol": 16.1}, "principal_values_in_HSE06_MHz": [71.0, 25.1, 24.4], "axis_of_b_in_HSE06": "0.94 0.23 -0.26"}, {"nucleus": "¹⁷O", "count": 1, "place_Å": "-0.66 -2.17 -1.93", "from_the_nearest_atom_with_the_most_spin_Å": 2.75, "neighbours": "5 La at 2.41 to 2.90 Å and 1 N at 2.75 Å", "spin_on_each_atom": {"HSE06": 0.11, "DD-PBE0": 0.114, "r²SCAN": 0.13, "PBEsol": 0.178}, "spin_in_its_sphere_in_HSE06": {"s": 0.004, "p": 0.1}, "isotropic_a_MHz": {"HSE06": -25.7, "DD-PBE0": -25.0, "r²SCAN": -31.4, "PBEsol": -20.0}, "core's_part_of_a_in_HSE06_MHz": 16.4, "axial_b_MHz": {"HSE06": -18.5, "DD-PBE0": -19.1, "r²SCAN": -21.3, "PBEsol": -27.0}, "principal_values_in_HSE06_MHz": [-62.7, -7.33, -7.09], "axis_of_b_in_HSE06": "0.33 0.74 0.59", "quadrupole_coupling_eQVzz/h_MHz": {"HSE06": 0.89, "DD-PBE0": 0.89, "r²SCAN": 0.89, "PBEsol": 1.17}, "η_in_HSE06": 0.82}, {"nucleus": "¹³⁹La", "count": 1, "place_Å": "-0.67 -4.08 -3.40", "from_the_nearest_atom_with_the_most_spin_Å": 4.98, "neighbours": "7 O at 2.40 to 2.75 Å", "spin_on_each_atom": {"HSE06": 0.004, "DD-PBE0": 0.005, "r²SCAN": 0.006, "PBEsol": 0.011}, "spin_in_its_sphere_in_HSE06": {"s": 0.001, "p": 0.002, "d": 0.001, "f": 0.001}, "isotropic_a_MHz": {"HSE06": 22.6, "DD-PBE0": 23.8, "r²SCAN": 34.1, "PBEsol": 37.0}, "axial_b_MHz": {"HSE06": 5.86, "DD-PBE0": 6.18, "r²SCAN": 7.72, "PBEsol": 12.6}, "principal_values_in_HSE06_MHz": [34.3, 16.8, 16.7], "axis_of_b_in_HSE06": "-0.03 0.80 0.60"}, {"nucleus": "¹³⁹La", "count": 1, "place_Å": "1.25 -3.02 -0.41", "from_the_nearest_atom_with_the_most_spin_Å": 2.61, "neighbours": "6 O at 2.35 to 2.75 Å and 1 N at 2.61 Å", "spin_on_each_atom": {"HSE06": 0.002, "DD-PBE0": 0.002, "r²SCAN": 0.002, "PBEsol": 0.003}, "spin_in_its_sphere_in_HSE06": {"p": 0.002, "d": -0.001, "f": 0.001}, "isotropic_a_MHz": {"HSE06": 2.57, "DD-PBE0": 2.25, "r²SCAN": 4.95, "PBEsol": -3.72}, "axial_b_MHz": {"HSE06": 7.66, "DD-PBE0": 7.66, "r²SCAN": 8.48, "PBEsol": 8.22}, "principal_values_in_HSE06_MHz": [17.9, -5.63, -4.54], "axis_of_b_in_HSE06": "-0.43 0.90 0.06"}, {"nucleus": "¹³⁹La", "count": 1, "place_Å": "1.27 -0.66 -3.27", "from_the_nearest_atom_with_the_most_spin_Å": 3.04, "neighbours": "7 O at 2.34 to 2.88 Å and 1 N at 3.04 Å", "spin_on_each_atom": {"HSE06": -0.004, "DD-PBE0": -0.004, "r²SCAN": -0.004, "PBEsol": -0.005}, "spin_in_its_sphere_in_HSE06": {"d": -0.002}, "isotropic_a_MHz": {"HSE06": -12.0, "DD-PBE0": -12.0, "r²SCAN": -13.1, "PBEsol": -13.0}, "axial_b_MHz": {"HSE06": -0.32, "DD-PBE0": -0.32, "r²SCAN": -0.28, "PBEsol": -0.34}, "principal_values_in_HSE06_MHz": [-12.6, -12.0, -11.4]}, {"nucleus": "¹³⁹La", "count": 1, "place_Å": "1.33 -0.72 2.91", "from_the_nearest_atom_with_the_most_spin_Å": 3.26, "neighbours": "6 O at 2.33 to 2.64 Å and 1 N at 3.26 Å", "spin_on_each_atom": {"HSE06": 0.0, "DD-PBE0": 0.0, "r²SCAN": -0.001, "PBEsol": -0.001}, "spin_in_its_sphere_in_HSE06": {"d": -0.001}, "isotropic_a_MHz": {"HSE06": -5.6, "DD-PBE0": -5.71, "r²SCAN": -6.63, "PBEsol": -6.85}, "axial_b_MHz": {"HSE06": 0.88, "DD-PBE0": 0.88, "r²SCAN": 0.76, "PBEsol": 0.69}, "principal_values_in_HSE06_MHz": [-6.55, -6.42, -3.84], "axis_of_b_in_HSE06": "0.29 -0.02 0.96"}], "agreement_between_methods": {"about": "Each is against HSE06. The overlap is 1 − Σ|s − s′|/Σ(|s| + |s′|) over all atoms, and is 1 where their spins are the same. The counts and the mean are over the shells above that have a principal value of 5 MHz or more in HSE06, and the mean is of the changes' sizes, in the principal value whose axis lies nearest to that of HSE06's largest. DD-PBE0 has nearly HSE06's share of exact exchange in this host, so their agreement is little test.", "DD-PBE0": {"overlap_of_the_atoms'_spins": 0.99, "shells_with_the_same_sign_of_a": "8 of 8", "same_strongest_shell": true, "mean_change_in_the_largest_principal_value_percent": 2}, "r²SCAN": {"overlap_of_the_atoms'_spins": 0.96, "shells_with_the_same_sign_of_a": "8 of 8", "same_strongest_shell": true, "mean_change_in_the_largest_principal_value_percent": 18}, "PBEsol": {"overlap_of_the_atoms'_spins": 0.88, "shells_with_the_same_sign_of_a": "7 of 8", "same_strongest_shell": true, "mean_change_in_the_largest_principal_value_percent": 25}}, "host_crystal": {"space_group": "P-3m1", "primitive_cell_Å": ["3.9352 0.0000 0.0000", "-1.9676 3.4080 0.0000", "0.0000 0.0000 6.1270"], "supercell_matrix": [[2, 4, 0], [2, -2, 0], [-1, -2, -2]], "nearest_image_Å": 13.6}, "run_times": ["a rough start in PBEsol or PBEsol+U, an HSE06 relaxation, and the couplings in HSE06 and then in the three other methods, in VASP (120 atoms): 13,688 s on 16 vCPUs (AMD EPYC)."]}